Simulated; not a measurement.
{"formula": "CdSiAs2", "space_group": "I-42d", "property": "surface energy and band edges", "of": {"face": "(0 0 1)", "terminations": ["CdSi, with 2 As at 1.37 Å beneath it as cut", "2 As, with CdSi at 1.37 Å beneath it as cut"]}, "method": {"name": "r²SCAN on a slab", "program": "dft"}, "notes": ["The cut breaks 5.7 Cd–As (2.65 Å) and 5.7 Si–As (2.37 Å) bonds per nm², for the two new faces together.", "The slab's two sides differ, so its energy and stress are their means, and any pair of numbers is in the order of the terminations.", "The slab is bare and stoichiometric. A learned potential (PET-OMat) chose its cut."], "caution": "Some of these results are doubtful; see the notes after them.", "structure": {"cell": {"a": 5.918, "c": 10.934}, "sites": [["Cd", "4a", 0, 0, 0], ["Si", "4b", 0, 0, 0.5], ["As", "8d", 0.2905, 0.25, 0.125]], "relaxed_in": "r²SCAN", "starting_structure": "a calculated one from the Materials Project", "slab": {"atoms": 64, "thickness_A": 21.9, "surface_cell": {"a": 8.37, "b": 8.37, "gamma": 90.0}}}, "values": {"mean_surface_energy_J_per_m2": null, "ionisation_energy_eV": null, "electron_affinity_eV": null}, "ground_state": {"method": "r²SCAN", "program": "dft", "energy_above_hull_meV_per_atom": 0, "magnetic_order": "none"}, "notes_on_the_results": {"notes": ["As cut, the slab has an electric field inside, from a polar cut or from charge that passes between its sides, and it wasn't relaxed. Another termination of this face needn't have one. Such a field tilts a slab's levels, and makes its energy depend on its thickness. So its figures are unreliable, and none is given as a value.", "The remaining notes are on the crystal's structure and ground state.", "At its size, the gap in r²SCAN is typically 20 to 40% too narrow, by our tests, and can be under half the real one."], "on_the_method": {"known_error": "None applies, since it gives no value."}}, "run_times": {"this_property": ["The learned potential PET-OMat, first guess at the structure, which DFT may not use (8 atoms): 9 s on 4 vCPUs (AMD EPYC).", "The learned potential PET-OMat, screening and relaxations of candidate slabs, 3 runs (at most 128 atoms): from 53 s (1 face) to 3.3 min (13 faces) on 16 vCPUs (Intel Xeon), summing to 5.1 min.", "r²SCAN relaxation in a fixed cell, 8 runs (cell with vacuum): from 41 s (24 atoms, 9 k-points, 3 steps) to 19 min (64 atoms, 12 k-points, 7 steps) on 16 vCPUs (AMD EPYC), summing to 52 min.", "r²SCAN single point, 9 runs: from 9 s (8 atoms, 54 k-points) to 3.5 min (8 atoms, 1,040 k-points) on 4 vCPUs (Intel Xeon), summing to 8.4 min.", "r²SCAN single point, 18 runs: from 34 s (32 atoms, 12 k-points, cell with vacuum) to 17 min (64 atoms, 49 k-points, cell with vacuum) on 16 vCPUs, summing to 48 min.", "r²SCAN single point with band energies, 4 runs (cell with vacuum): from 86 s (40 atoms, 9 k-points, bands at 20 k-points) to 8.9 min (64 atoms, 15 k-points, bands at 17 k-points) on 16 vCPUs (AMD EPYC), summing to 24 min.", "r²SCAN single point with band energies (8 atoms, 75 k-points, bands at 1 k-point): 8 s on 4 vCPUs (Intel Xeon).", "HSE06 single point with band energies (8 atoms, 75 k-points, bands at 4 k-points): 95 s on 16 vCPUs (Intel Xeon).", "HSE06 single point, 3 runs (cell with vacuum): from 6.4 min (24 atoms, 4 k-points) to 62 min (48 atoms, 6 k-points) on 16 vCPUs, summing to 1.8 h.", "Together these used 65 vCPU-hours.", "These runs were for 6 cuts of its faces together."]}}